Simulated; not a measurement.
{"formula": "K2AcIO6", "space_group": "Fm-3m", "property": "band gap", "method": {"name": "HSE06, without phonons or spin–orbit coupling, but for the values that name the coupling", "program": "dft", "known_error": "In our tests on crystals other than halides to which it gave 4 to 6 eV, HSE06 missed 14 measured band gaps by 0.4 eV on average, nearly always too narrow, and 28 edges of absorption by as much, either way."}, "notes": ["The change that spin–orbit coupling makes to the gap is from HSE06 made self-consistent with it."], "structure": {"cell": {"a": 8.64}, "sites": [["K", "8c", 0.25, 0.25, 0.25], ["Ac", "4a", 0, 0, 0], ["I", "4b", 0.5, 0.5, 0.5], ["O", "24e", 0.2819, 0, 0]], "relaxed_in": "r²SCAN", "starting_structure": "a calculated one from the Alexandria database"}, "values": {"band_gap_eV": 4.56, "gap_type": "indirect, but nearly direct", "valence_top_at": "Γ", "conduction_bottom_at": "X", "least_direct_gap_eV": 4.58, "least_direct_gap_at": "X", "band_gap_with_spin_orbit_eV": 4.57, "least_direct_gap_with_spin_orbit_eV": 4.6}, "ground_state": {"method": "r²SCAN", "program": "dft", "energy_above_hull_meV_per_atom": 0, "band_gap_eV": 3.42, "band_gap_with_spin_orbit_eV": 3.43, "magnetic_order": "none"}, "run_times": {"this_property": ["HSE06 single point with band energies, 2 runs (10 atoms, 3×3×3 k-mesh): 8 s (bands at 1 k-point) and 17 s (bands at 3 k-points) on 16 vCPUs.", "HSE06+SOC single point with band energies (10 atoms, 3×3×3 k-mesh, bands at 1 k-point): 86 s on 32 vCPUs (AMD EPYC).", "Together these used 53 vCPU-minutes."]}}